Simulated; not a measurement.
{"formula": "AgZn3Ga", "space_group": "Cmcm", "property": "relaxed structure and formation energy", "method": {"name": "r²SCAN", "program": "dft", "known_error": "On alloys and other crystals with few anions or none in our tests, it missed measured formation enthalpies by 0.05 eV per atom and volumes by 1.5% on average. Its competing phases and elements may have used any of our builds. Put on one zero, their energies agreed within 0.13 meV per atom in nine of ten, but about one magnetic run in fifty ended in another state."}, "notes": ["The hull is built from a list of measured and predicted phases of these elements, in the same method. Most of those were relaxed by a learned potential and then loosely by DFT, which in a few left the potential's cell as it was.", "In our tests the cohesive energies of 22 transition metals missed by 0.4 eV per atom on average, and a compound carries its elements' errors in proportion.", "The states at the Fermi level are averaged over about 0.1 eV.", "A label such as Zn1 counts that element's sites, in the structure's order.", "The formation energy is relative to fcc Ag, hcp Zn and α-Ga.", "Our list of phases has no other structure of this formula, so none was compared."], "values": {"formation_energy_eV_per_atom": 0.022, "energy_above_hull_meV_per_atom": 54, "cohesive_energy_eV_per_atom": 2.0, "band_gap_eV": 0.0, "states_at_fermi_level_per_eV_per_atom": 0.2, "unenhanced_sommerfeld_coefficient_mJ_per_K2_per_mol_of_atoms": 0.47, "density_g_per_cm3": 7.92, "volume_Å3_per_atom": 15.66, "magnetic_order": "none", "dimensions_of_bonding": 3, "is_polar": false, "nearest_neighbours_Å": {"Zn–Ga": 2.6, "Ag–Ga": 2.65, "Zn–Zn": 2.65}, "neighbours": {"Ag": "2 Ga at 2.65 Å and 9 Zn at 2.74 to 2.99 Å", "Zn1": "2 Ga at 2.60 Å, 6 Zn (2 at 2.74 and 4 at 2.77 Å) and 3 Ag (1 at 2.92 and 2 at 2.99 Å)", "Zn2": "7 Zn at 2.65 to 3.00 Å, 2 Ga at 2.67 and 2.73 Å and 3 Ag (1 at 2.74 and 2 at 2.76 Å) [anticuboctahedron]", "Ga": "6 Zn (2 at 2.60, 2 at 2.67 and 2 at 2.73 Å), 2 Ag at 2.65 Å and 2 Ga at 2.99 Å"}, "lowest_mixture_of_other_formulas": [{"formula": "AgZn2", "space_group": "Fd-3m", "share_of_atoms": 0.4, "formation_energy_eV_per_atom": -0.048, "structure_is_by_analogy": true}, {"formula": "AgZn5", "space_group": "P-62m", "share_of_atoms": 0.4, "formation_energy_eV_per_atom": -0.032, "structure_is_from": "OQMD"}, {"formula": "Ga", "share_of_atoms": 0.2}], "energy_above_that_mixture_meV_per_atom": 54}, "structure": {"cell": {"a": 4.363, "b": 12.018, "c": 5.974}, "sites": [["Ag", "4c", 0, 0.1218, 0.25], ["Zn", "4c", 0, 0.8792, 0.25], ["Zn", "8f", 0, 0.3125, 0.5011], ["Ga", "4c", 0, 0.4965, 0.25]], "relaxed_in": "r²SCAN", "before_relaxation": {"source": "a calculated one from the Alexandria database", "space_group": "P2_1/m", "cell": {"a": 4.675, "b": 5.818, "c": 6.446, "beta": 110.93}, "sites": [["Ag", "2e", 0.1221, 0.25, 0.2353], ["Zn", "2e", 0.8893, 0.25, 0.7662], ["Zn", "4f", 0.3069, 0.505, 0.6202], ["Ga", "2e", 0.5041, 0.25, 0.9947]]}}, "notes_on_the_results": {"notes": ["DFT reaches this structure both by itself and after a learned potential has taken the relaxation's first steps. No distortion of lower symmetry was looked for, except any that an order of spins or orbitals brings, so the crystal may be unstable against one.", "The crystal's relaxation began in space group P2_1/m with 10 atoms in the primitive cell, and ended within 0.03 Å of the higher symmetry of space group Cmcm.", "No lower state came from starting with parallel spins."]}, "run_times": {"relaxation_and_ground_state": ["The learned potential PET-MAD, first guess at the structure, which DFT may not use (10 atoms): 16 s on 4 vCPUs (AMD EPYC).", "r²SCAN single point, 3 runs (10 atoms): from 14 s (60 k-points, spin-polarised) to 14 s (216 k-points, light settings) on 4 vCPUs (AMD EPYC), summing to 42 s.", "r²SCAN single point, 2 runs (10 atoms, 216 k-points, spin-polarised, light settings): 7 to 9 s each on 16 vCPUs (AMD EPYC).", "r²SCAN relaxation, 4 runs (10 atoms): from 8 s (108 k-points, 4 steps) to 22 s (560 k-points, 5 steps) on 16 vCPUs (AMD EPYC), summing to 54 s.", "r²SCAN single point with band energies (10 atoms, 280 k-points, bands at 386 k-points): 19 s on 16 vCPUs (AMD EPYC).", "Together these used 28 vCPU-minutes."]}}